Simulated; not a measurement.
{"formula": "ZnCr2S4", "space_group": "Fd-3m", "property": "the optical frequencies, with the atoms that move in each", "method": {"name": "lattice dynamics at Γ, starting from the crystal as relaxed in r²SCAN", "program": "our DFT code", "run_in": "r²SCAN", "as_run": ["Our DFT code calculated the vibrations at Γ from displacements in r²SCAN, for the relaxed crystal, in its magnetic order."], "in_general": "The harmonic frequencies at the zone centre of the primitive cell are calculated in the ground state's own method and magnetic order, for a metal or an insulator. They leave out the longitudinal shift, anharmonicity and the rest of the zone, so they can't show that a crystal is stable. Against 15 or more crystals' measurements, r²SCAN's and HSE06's highest frequency was typically 2 or 3% off, more if soft. Our DFT code gives the force constants, or VASP the forces on displaced atoms, from which our own scripts take them. The scripts impose the crystal's symmetry and the acoustic sum rule, and find the modes."}, "notes": ["Our DFT code calculated the vibrations at Γ from displacements in r²SCAN, for the relaxed crystal, in its magnetic order."], "values": {"lowest_optical_vibration_at_Γ_in_cm⁻¹": 130, "highest_vibration_at_Γ_without_the_longitudinal_shift_in_cm⁻¹": 386}, "structure": {"origin_choice": 2, "cell": {"a": 10.002}, "sites": [["Zn", "8a", 0.125, 0.125, 0.125], ["Cr", "16d", 0.5, 0.5, 0.5], ["S", "32e", 0.2596, 0.2596, 0.2596]], "relaxed_in": "r²SCAN", "starting_structure": "a measured one from the Crystallography Open Database"}, "notes_on_the_results": {"notes": ["Optical vibrations at Γ in cm⁻¹, each with the element that has the largest share of its kinetic energy: 130 (×3, 54% Zn), 132 (×3, 88% Zn), 140 (×3, 58% Cr), 212 (×2, 77% Cr), 245 (×3, 100% S), 253 (×3, 50% Cr), 257 (×2, 100% S), 291 (×3, 94% S), 306 (×3, 58% S), 310 (×2, 77% S), 310 (78% Cr), 329 (×3, 53% Cr), 344 (×3, 94% S), 370 (×3, 60% S), 378 (78% S), 386 (100% S). In a polar crystal these are the transverse frequencies.", "Each element's frequency in cm⁻¹, if one of its atoms moved in every primitive cell, all in step, with the other atoms held, as a root mean square over sites and directions: Zn 164, Cr 259 and S 288. The root mean square of all the frequencies at Γ, with the three acoustic ones as zero, is 266 cm⁻¹."]}, "run_times": {"this_calculation": ["Our DFT code, r²SCAN finite-difference Γ-point phonons with their ground state (14 atoms, 5×5×5 k-mesh, spin-polarised): 43 s on 16 vCPUs (AMD EPYC)."]}}